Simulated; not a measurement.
{"formula": "Ca8As5Se", "space_group": "I-4", "property": "electric field gradients and quadrupole couplings", "method": {"name": "r²SCAN+rVV10", "program": "dft", "known_error": "In our tests on 74 crystals, 83 quadrupole couplings of various elements lay typically 10% from the measured ones, and within 25% four times in five, though small ones can be far off."}, "notes": ["The gradients are for atoms at rest. Vzz is the tensor's principal value of largest size. A coupling is the size of eQVzz/h, for the isotope's tabulated quadrupole moment Q (Stone, IAEA, INDC(NDS)-0833, 2021). A site's number counts its element's sites in the structure's order."], "caution": "Some of these results are doubtful; see the notes after them.", "structure": {"cell": {"a": 8.874, "c": 8.886}, "sites": [["Ca", "8g", 0.0688, 0.1781, 0.3043], ["Ca", "8g", 0.0723, 0.3187, 0.9402], ["As", "2a", 0, 0, 0], ["As", "8g", 0.1282, 0.2511, 0.6219], ["Se", "2c", 0, 0.5, 0.25]], "relaxed_in": "r²SCAN+rVV10", "starting_structure": "a calculated one from the Alexandria database"}, "values": {"sites": {"Ca1": {"Vzz_1e21_V_per_m2": 1.35, "asymmetry": 0.77, "isotope": "43Ca", "quadrupole_coupling_size_MHz": 1.33, "highest_NQR_line_MHz": 0.268}, "Ca2": {"Vzz_1e21_V_per_m2": 1.12, "asymmetry": 0.64, "isotope": "43Ca", "quadrupole_coupling_size_MHz": 1.1, "highest_NQR_line_MHz": 0.226}, "As1": {"Vzz_1e21_V_per_m2": 3.23, "asymmetry": 0.0, "Vzz_axis": "along c", "isotope": "75As", "quadrupole_coupling_size_MHz": 24.3, "highest_NQR_line_MHz": 12.1}, "As2": {"Vzz_1e21_V_per_m2": 5.59, "asymmetry": 0.28, "Vzz_axis": "at 78° to its shortest bond (to Ca)", "isotope": "75As", "quadrupole_coupling_size_MHz": 42.0, "highest_NQR_line_MHz": 21.3}, "Se": {"Vzz_1e21_V_per_m2": 3.97, "asymmetry": 0.0}}}, "ground_state": {"method": "r²SCAN+rVV10", "program": "dft", "energy_above_hull_meV_per_atom": 16, "magnetic_order": "none"}, "notes_on_the_results": {"notes": ["At As1, a coarser mesh of k-points changes the gradient by 6%.", "By Löwdin's projections, As1's p orbital along the axis of Vzz holds 1.38 electrons, and the two across it 1.40 each on average; As2's p orbital along the axis of Vzz holds 1.37 electrons, and the two across it 1.42 each on average. These counts move charge from anions to cations, so they compare only between sites with like neighbours, and to about 0.03 electron. In our tests an imbalance of under 0.2 electron followed the gradient poorly.", "At Ca1, Ca2 and Se, a coarser mesh of k-points may change the gradient by up to a quarter, or by 0.04 × 10²¹ V/m² where it is small.", "The remaining notes are on the crystal's structure and ground state.", "The ground state's Fermi level lies about 0.5 eV below a gap of about 1.9 eV, with 1 hole between them for every 14 atoms."]}, "run_times": {"this_property": ["r²SCAN+rVV10 single point with electric field gradients, 2 runs (14 atoms): 18 s (256 k-points) and 30 s (500 k-points) on 16 vCPUs (AMD EPYC).", "r²SCAN+rVV10 single point (14 atoms, 256 k-points): 26 s on 16 vCPUs (AMD EPYC).", "Together these used 20 vCPU-minutes."]}}